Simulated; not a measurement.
{"material": "amorphous SiO₂/largely crystalline HfO₂ with an oxide layer of 50% Ce and 50% Gd", "family": "dipole layers between amorphous silica and largely crystalline hafnia", "design": {"dopant": "Ce", "codopant": "Gd", "share": 50}, "added_cations_1e14_per_cm2": {"Ce": 3.63, "Gd": 3.63}, "method": "Learned potentials made this structure. NEP89 quenched the two films, and PET-MAD relaxed them, and then, with every mass set to 25 u, melted the middle of the stack at 5000 K, held it at 3200 K for 4.5 ps, cooled it to 1400 K in 9 ps and then to 100 K, and relaxed it. r²SCAN in VASP at 420 eV (PAW, Γ point, dipole correction) then relaxed it for up to 12 steps, towards 0.12 eV/Å. Atoms tagged 0 stayed where the potentials put them, and those tagged 2 moved as one body. A threshold shift is the vacuum step of a blank, which is the same stack with a layer of HfO₂, less this stack's. The learned potential is poor for open 4f shells, so it melted Y in place of Gd, and only the DFT relaxation tells the two apart. There Gd is trivalent, with its 4f electrons held in the core, so their levels are left out of the gap. Our DFT code has no PAW file of Eu, Gd or Yb with 4f in the core, so VASP calculated these cells. The undoped ones are our DFT code's.", "check_against_measurements": "This method missed its check: for six elements, differences between mean shifts were 0.32 V off, where 0.25 was allowed and predicting no change gives 0.44. That supports a large change's direction, and not its size. The other quantities are unchecked. No measured shift was compared for Ce. Measured with Gd alone, in other stacks: about −0.35 V from a cap of unknown dose, though +0.11 V without the gate's silicon overlayer (Caraveo-Frescas et al., Applied Physics Letters, 2012).", "limits": "There is no silicon channel, gate metal or fixed charge, and the layer was put at the interface by hand. The potentials have no explicit long-range electrostatics. PET-MAD's energies favour large dipoles more than r²SCAN's do, so it probably exaggerates differences between layers. The slab's free faces can set its gap. The melt's height is fixed by an assumed volume for each oxide, which the added thickness mostly repeats.", "note": "This is one small glass. Its step scatters from glass to glass by 0.6 to 1.2 V, depending on the layer, so only the mean of many is a prediction. A state's shares are of its weight inside VASP's PAW spheres, and another division would give other shares.", "zero_of_the_shifts": "The blank only adds HfO₂ to HfO₂, which should shift nothing, yet its vacuum step lies 0.26 ± 0.05 V from that of the stack with no layer, for an unknown cause. So the zero of these shifts is unsure by about that much, and those from the blank were mostly more negative than the measured ones.", "threshold_shift_of_all_cells_V": {"mean": -0.372, "standard_error": 0.061, "cells": 125, "mean_from_the_stack_with_no_layer": -0.116}, "r2SCAN": {"vacuum_step_hafnia_less_silica_eV": -1.586, "slab_gap_eV": 1.433, "highest_filled_state_shares": {"O": 0.94, "Si": 0.01, "Hf": 0.0, "Gd": 0.03, "Ce": 0.02}, "lowest_empty_state_shares": {"O": 0.01, "Si": 0.0, "Hf": 0.0, "Gd": 0.0, "Ce": 0.99}, "threshold_shift_V": 0.32, "largest_force_left_eV_per_angstrom": 0.093, "dopants": {"Ce": {"effective_coordination_number": 5.39, "oxygen_bond_angstrom": 2.244, "share_of_its_oxygens_on_Si": 0.65, "share_of_its_oxygens_on_Hf": 0.25}, "Gd": {"effective_coordination_number": 4.36, "oxygen_bond_angstrom": 2.245, "share_of_its_oxygens_on_Si": 0.59, "share_of_its_oxygens_on_Hf": 0.29}}, "Si_O_Si_bridges": 40, "oxygens_on_one_Si": 16, "O_O_bonds": 0}, "structure_from_the_learned_potentials": {"cell_angstrom": [10.5, 10.5, 29.0], "elements": "O O Si O O O O O O Si Si O Si Si Si O O O Si O O O Si O O O Si Si O O Si O O O Si O Si O O Si O O O O O Si O Si O Si Si O O Si Si Si O O O O O Si O O O O Si Si O O O O Hf O O Hf Hf O O Hf O O O Hf O O O O O O O O O Hf O O O Hf Hf O O Hf O Hf O O Hf O Hf O Hf O O O Hf O Hf Hf O O O O O Hf Hf O Hf Hf Hf Hf O O O O O O Hf O O O O Hf O O O O Gd Ce O O O Gd O O Ce Ce O Gd Ce O Gd O O O O O", "tags": "0111101110000010111110111110000101101110001000100110001101101110110101012112212111112221121122221122211112222121211112222211211211111122112222221111111111111111111111", "positions_angstrom": [[4.499, 5.243, 7.854], [2.043, 2.505, 9.432], [7.623, 6.476, 9.575], [2.872, 5.717, 12.264], [0.292, 5.118, 18.3], [5.368, 9.921, 7.683], [6.636, 3.027, 11.443], [8.269, 7.483, 12.666], [9.959, 9.188, 11.793], [0.792, 3.009, 8.504], [7.914, 2.068, 6.23], [8.447, 5.785, 8.363], [2.76, 0.124, 5.489], [0.438, 2.083, 5.719], [8.449, 8.614, 11.454], [2.792, 8.955, 5.076], [8.811, 5.905, 14.59], [7.149, 9.491, 11.278], [8.115, 7.398, 14.318], [8.579, 7.653, 10.118], [8.518, 8.689, 15.151], [0.823, 3.657, 5.334], [2.262, 6.656, 11.085], [6.046, 1.072, 9.692], [5.822, 0.854, 12.26], [8.392, 1.309, 10.916], [1.979, 2.0, 10.991], [3.788, 9.513, 7.877], [1.086, 4.467, 7.785], [6.609, 2.054, 5.224], [2.963, 7.455, 5.907], [3.335, 6.643, 9.853], [4.731, 3.863, 5.599], [3.152, 1.102, 11.606], [4.687, 5.92, 9.32], [4.02, 1.155, 5.071], [2.365, 4.36, 13.013], [6.531, 7.105, 14.495], [3.536, 3.684, 13.909], [8.201, 5.135, 6.906], [9.337, 1.757, 5.476], [6.716, 5.608, 6.337], [7.583, 5.394, 10.822], [8.079, 3.522, 6.934], [2.84, 0.066, 7.108], [6.01, 0.874, 8.099], [6.066, 6.84, 9.219], [5.057, 2.26, 5.757], [9.622, 5.495, 6.136], [9.672, 2.292, 10.912], [6.296, 4.555, 11.406], [3.342, 8.028, 7.384], [1.396, 0.926, 5.029], [5.08, 5.308, 6.324], [0.748, 8.61, 12.636], [5.479, 6.555, 13.384], [7.493, 1.018, 7.42], [1.29, 9.568, 13.825], [1.007, 4.692, 13.872], [1.676, 6.366, 5.924], [1.927, 3.384, 11.83], [1.264, 0.073, 15.181], [9.959, 3.006, 9.445], [4.261, 6.503, 5.526], [3.707, 9.53, 9.504], [6.087, 5.04, 12.972], [0.707, 5.04, 6.273], [6.786, 1.437, 11.113], [0.707, 1.94, 7.301], [0.483, 1.375, 11.21], [5.08, 1.998, 7.37], [9.441, 3.484, 11.997], [9.036, 4.686, 22.432], [5.656, 10.204, 20.202], [7.424, 10.3, 18.041], [3.785, 2.099, 23.537], [7.285, 2.1, 23.539], [1.924, 3.974, 16.564], [5.534, 6.048, 23.912], [1.805, 9.185, 18.394], [1.903, 10.179, 20.251], [5.343, 7.482, 19.694], [1.809, 9.497, 16.356], [9.019, 8.919, 18.758], [0.281, 8.823, 22.156], [9.037, 3.244, 23.961], [3.784, 8.822, 22.153], [2.019, 4.972, 20.277], [5.593, 4.047, 16.44], [3.788, 6.1, 21.954], [4.222, 9.651, 13.486], [9.059, 7.491, 20.195], [7.279, 8.821, 22.154], [9.029, 9.935, 22.439], [7.282, 6.102, 21.954], [9.03, 0.8, 23.912], [0.13, 7.797, 18.202], [0.304, 6.411, 19.809], [5.532, 9.938, 22.442], [7.289, 3.572, 22.146], [2.034, 3.241, 23.955], [0.263, 1.174, 19.878], [5.577, 2.223, 20.032], [5.613, 3.684, 18.549], [3.801, 2.545, 18.306], [0.285, 6.102, 21.952], [5.537, 4.688, 22.43], [5.533, 0.803, 23.918], [0.281, 7.345, 23.542], [9.085, 4.988, 20.254], [3.783, 7.346, 23.542], [3.736, 10.063, 18.456], [9.028, 8.49, 23.966], [7.298, 5.012, 18.392], [9.026, 3.713, 18.566], [2.218, 7.488, 19.548], [7.276, 6.369, 19.816], [0.283, 2.099, 23.536], [2.032, 6.046, 23.908], [3.787, 3.57, 22.144], [2.033, 0.8, 23.909], [0.28, 0.851, 21.953], [7.386, 7.791, 18.316], [7.283, 1.11, 19.778], [7.279, 7.346, 23.543], [9.194, 4.009, 16.497], [2.027, 3.631, 18.615], [2.032, 9.933, 22.437], [5.642, 8.996, 18.354], [3.777, 6.254, 19.891], [4.806, 8.378, 16.73], [7.316, 2.504, 18.181], [2.074, 2.182, 20.106], [8.94, 10.198, 20.322], [3.79, 0.851, 21.955], [2.032, 8.489, 23.965], [3.82, 1.076, 19.81], [8.982, 2.234, 20.083], [7.28, 0.852, 21.956], [0.285, 3.571, 22.142], [5.53, 8.493, 23.971], [2.036, 4.685, 22.43], [9.033, 6.048, 23.91], [5.535, 3.246, 23.957], [0.292, 2.587, 18.392], [3.823, 5.104, 18.263], [8.285, 0.298, 15.792], [9.896, 5.531, 12.296], [0.098, 10.326, 18.362], [7.227, 1.873, 14.916], [2.496, 1.06, 14.944], [3.393, 8.411, 15.127], [5.043, 4.778, 10.422], [4.189, 6.459, 14.357], [3.7, 4.928, 15.91], [0.308, 5.497, 15.981], [0.787, 6.073, 10.759], [7.421, 3.907, 15.24], [4.741, 9.466, 11.412], [2.059, 8.211, 11.661], [4.086, 1.424, 13.587], [10.315, 0.642, 15.483], [2.116, 6.584, 15.991], [5.532, 4.958, 20.282], [0.341, 7.214, 13.339], [5.257, 7.391, 12.05]]}, "structure_after_r2SCAN": {"cell_angstrom": [10.5, 10.5, 29.0], "elements": "O O Si O O O O O O Si Si O Si Si Si O O O Si O O O Si O O O Si Si O O Si O O O Si O Si O O Si O O O O O Si O Si O Si Si O O Si Si Si O O O O O Si O O O O Si Si O O O O Hf O O Hf Hf O O Hf O O O Hf O O O O O O O O O Hf O O O Hf Hf O O Hf O Hf O O Hf O Hf O Hf O O O Hf O Hf Hf O O O O O Hf Hf O Hf Hf Hf Hf O O O O O O Hf O O O O Hf O O O O Gd Ce O O O Gd O O Ce Ce O Gd Ce O Gd O O O O O", "tags": "0111101110000010111110111110000101101110001000100110001101101110110101012112212111112221121122221122211112222121211112222211211211111122112222221111111111111111111111", "positions_angstrom": [[4.499, 5.243, 7.854], [2.044, 2.468, 9.406], [7.59, 6.504, 9.528], [2.806, 5.875, 12.185], [-0.025, 5.2, 18.112], [5.368, 9.921, 7.683], [6.583, 3.064, 11.448], [8.186, 7.737, 12.602], [9.919, 9.324, 11.577], [0.792, 3.009, 8.504], [7.914, 2.068, 6.23], [8.447, 5.785, 8.363], [2.76, 0.124, 5.489], [0.438, 2.083, 5.719], [8.399, 8.757, 11.309], [2.792, 8.955, 5.076], [8.739, 6.109, 14.466], [7.138, 9.662, 11.047], [8.013, 7.592, 14.236], [8.537, 7.679, 10.075], [8.369, 8.875, 15.12], [0.823, 3.657, 5.334], [2.228, 6.794, 10.978], [6.036, 1.143, 9.684], [5.878, 0.874, 12.275], [8.419, 1.415, 10.96], [2.02, 2.083, 10.996], [3.788, 9.513, 7.877], [1.086, 4.467, 7.785], [6.609, 2.054, 5.224], [2.963, 7.455, 5.907], [3.327, 6.738, 9.78], [4.731, 3.863, 5.599], [3.22, 1.253, 11.654], [4.663, 5.974, 9.285], [4.02, 1.155, 5.071], [2.301, 4.497, 12.896], [6.449, 7.202, 14.425], [3.455, 3.833, 13.825], [8.201, 5.135, 6.906], [9.337, 1.757, 5.476], [6.716, 5.608, 6.337], [7.53, 5.446, 10.803], [8.079, 3.522, 6.934], [2.84, 0.066, 7.108], [6.01, 0.874, 8.099], [6.048, 6.88, 9.161], [5.057, 2.26, 5.757], [9.622, 5.495, 6.136], [9.704, 2.387, 10.951], [6.244, 4.592, 11.376], [3.342, 8.028, 7.384], [1.396, 0.926, 5.029], [5.08, 5.308, 6.324], [0.692, 8.778, 12.444], [5.392, 6.682, 13.302], [7.493, 1.018, 7.42], [1.191, 9.759, 13.626], [0.934, 4.833, 13.743], [1.676, 6.366, 5.924], [1.931, 3.553, 11.676], [1.113, 0.269, 14.979], [9.971, 3.035, 9.458], [4.261, 6.503, 5.526], [3.643, 9.602, 9.487], [6.004, 5.14, 12.927], [0.707, 5.04, 6.273], [6.808, 1.457, 11.1], [0.707, 1.94, 7.301], [0.516, 1.488, 11.306], [5.08, 1.998, 7.37], [9.444, 3.626, 11.984], [8.725, 4.795, 22.195], [5.345, 10.298, 19.99], [7.113, 10.387, 17.848], [3.473, 2.208, 23.3], [6.973, 2.209, 23.302], [1.651, 4.07, 16.402], [5.222, 6.158, 23.676], [1.489, 9.277, 18.176], [1.56, 10.261, 20.017], [5.046, 7.567, 19.507], [1.49, 9.636, 16.171], [8.708, 8.996, 18.54], [-0.031, 8.932, 21.919], [8.726, 3.353, 23.724], [3.473, 8.931, 21.916], [1.719, 5.071, 20.059], [5.301, 4.126, 16.289], [3.477, 6.209, 21.717], [4.218, 9.785, 13.474], [8.754, 7.574, 19.962], [6.967, 8.93, 21.918], [8.718, 10.044, 22.202], [6.971, 6.211, 21.717], [8.718, 0.909, 23.675], [-0.164, 7.892, 18.012], [0.005, 6.512, 19.591], [5.221, 10.047, 22.205], [6.978, 3.681, 21.909], [1.722, 3.35, 23.718], [-0.05, 1.252, 19.648], [5.278, 2.305, 19.819], [5.314, 3.766, 18.369], [3.506, 2.638, 18.113], [-0.027, 6.212, 21.716], [5.226, 4.797, 22.194], [5.222, 0.912, 23.681], [-0.03, 7.454, 23.305], [8.772, 5.084, 20.042], [3.472, 7.455, 23.305], [3.427, 10.16, 18.261], [8.717, 8.599, 23.73], [7.004, 5.097, 18.181], [8.725, 3.793, 18.382], [1.926, 7.572, 19.31], [6.974, 6.456, 19.596], [-0.029, 2.208, 23.299], [1.721, 6.155, 23.672], [3.475, 3.679, 21.907], [1.721, 0.909, 23.672], [-0.031, 0.96, 21.716], [7.073, 7.878, 18.12], [6.982, 1.193, 19.565], [6.968, 7.455, 23.306], [8.895, 4.042, 16.302], [1.735, 3.711, 18.43], [1.721, 10.042, 22.2], [5.339, 9.074, 18.184], [3.475, 6.36, 19.678], [4.446, 8.368, 16.639], [7.024, 2.586, 17.985], [1.768, 2.255, 19.882], [8.632, 10.284, 20.096], [3.479, 0.96, 21.718], [1.721, 8.598, 23.728], [3.519, 1.171, 19.586], [8.677, 2.319, 19.866], [6.969, 0.961, 21.719], [-0.027, 3.68, 21.905], [5.218, 8.602, 23.734], [1.725, 4.794, 22.194], [8.722, 6.157, 23.674], [5.224, 3.355, 23.72], [-0.01, 2.683, 18.197], [3.532, 5.168, 18.091], [8.125, 0.55, 15.68], [9.83, 5.709, 12.147], [-0.24, 10.423, 18.118], [6.755, 1.98, 14.788], [2.448, 1.143, 14.855], [3.133, 8.546, 14.94], [4.991, 4.844, 10.411], [4.087, 6.598, 14.249], [3.455, 5.111, 15.782], [0.075, 5.513, 15.818], [0.746, 6.228, 10.638], [7.104, 4.068, 15.055], [4.685, 9.625, 11.382], [2.037, 8.357, 11.539], [4.253, 1.575, 13.706], [10.16, 0.9, 15.147], [1.884, 6.682, 15.857], [5.232, 5.054, 20.066], [0.287, 7.383, 13.164], [5.222, 7.514, 11.964]]}, "run_times": ["melt and quench of 2 cells with the learned potential PET-MAD, 64 runs (166 atoms): 2,301 to 6,951 s each on 4 vCPUs (AMD EPYC, Intel Xeon).", "r²SCAN relaxation in VASP, 128 runs (166 atoms): 1,410 to 22,341 s each on 16 vCPUs (AMD EPYC, Intel Xeon).", "HSE06 single point in VASP, 4 runs (166 atoms): 1,555 to 2,785 s each on 16 vCPUs (AMD EPYC, Intel Xeon)."]}